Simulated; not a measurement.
{"material": "amorphous SiO₂/largely crystalline HfO₂ with an oxide layer of 50% Be and 50% Sn", "family": "dipole layers between amorphous silica and largely crystalline hafnia", "design": {"dopant": "Sn", "codopant": "Be", "share": 50}, "added_cations_1e14_per_cm2": {"Be": 3.63, "Sn": 3.63}, "method": "Learned potentials made this structure. NEP89 quenched the two films, and PET-MAD relaxed them, and then, with every mass set to 25 u, melted the middle of the stack at 5000 K, held it at 3200 K for 4.5 ps, cooled it to 1400 K in 9 ps and then to 100 K, and relaxed it. r²SCAN at 500 eV (PAW, Γ point, dipole correction) then relaxed it for up to 12 steps, towards 0.12 eV/Å. Atoms tagged 0 stayed where the potentials put them, and those tagged 2 moved as one body. The undoped stacks' and crystalline oxides' values were calculated beforehand in the DFT code, with the same PAW files. A threshold shift is the vacuum step of a blank, which is the same stack with a layer of HfO₂, less this stack's.", "check_against_measurements": "This method missed its check: for six elements, differences between mean shifts were 0.32 V off, where 0.25 was allowed and predicting no change gives 0.44. That supports a large change's direction, and not its size. The other quantities are unchecked. No measured shift was compared for Be. No measured shift was compared for Sn.", "limits": "There is no silicon channel, gate metal or fixed charge, and the layer was put at the interface by hand. The potentials have no explicit long-range electrostatics. PET-MAD's energies favour large dipoles more than r²SCAN's do, so it probably exaggerates differences between layers. The slab's free faces can set its gap. The melt's height is fixed by an assumed volume for each oxide, which the added thickness mostly repeats.", "note": "This is one small glass. Its step scatters from glass to glass by 0.6 to 1.2 V, depending on the layer, so only the mean of many is a prediction. A state's shares are as the DFT code divides it among the atoms, and another division would give other shares.", "zero_of_the_shifts": "The blank only adds HfO₂ to HfO₂, which should shift nothing, yet its vacuum step lies 0.26 ± 0.05 V from that of the stack with no layer, for an unknown cause. So the zero of these shifts is unsure by about that much, and those from the blank were mostly more negative than the measured ones.", "threshold_shift_of_all_cells_V": {"mean": -0.002, "standard_error": 0.074, "cells": 120, "mean_from_the_stack_with_no_layer": 0.257}, "r2SCAN": {"vacuum_step_hafnia_less_silica_eV": -2.035, "slab_gap_eV": 3.334, "highest_filled_state_shares": {"O": 0.95, "Si": 0.01, "Hf": 0.03, "Sn": 0.01, "Be": 0.01}, "lowest_empty_state_shares": {"O": 0.57, "Si": 0.02, "Hf": 0.06, "Sn": 0.33, "Be": 0.01}, "threshold_shift_V": 1.151, "largest_force_left_eV_per_angstrom": 0.102, "dopants": {"Be": {"effective_coordination_number": 3.6, "oxygen_bond_angstrom": 1.64, "share_of_its_oxygens_on_Si": 0.29, "share_of_its_oxygens_on_Hf": 0.71}, "Sn": {"effective_coordination_number": 4.82, "oxygen_bond_angstrom": 2.024, "share_of_its_oxygens_on_Si": 0.39, "share_of_its_oxygens_on_Hf": 0.61}}, "Si_O_Si_bridges": 42, "oxygens_on_one_Si": 13, "O_O_bonds": 0}, "structure_from_the_learned_potentials": {"cell_angstrom": [10.5, 10.5, 29.0], "elements": "O Si O O O O Si O O O Si O O Si O O Si Si Si O O Si O O O Si Si O Si O O O Si O O Si Si O O Si O Si O Si O O O O Si Si O O Si O O Si O O Si O O O O O O O Si O O O Si O O O Hf O O O O O Hf O O Hf O O Hf O O O Hf O O O Hf O O O Hf O Hf O O O O O O O O O O O Hf O O Hf Hf Hf O O Hf O O Hf Hf Hf Hf Hf Hf Hf O O O Hf Hf Hf O O O O O O Hf O Sn O O O Be Sn O O Sn O Be O Be O O O O O Sn Be", "tags": "01001000101100110111010010110011010010011000100000010010000101110110111111221222111211221221211221211122211212222211212222212122211111112111121211111111111111111111", "positions_angstrom": [[7.891, 5.193, 6.633], [9.28, 1.839, 10.649], [6.822, 0.282, 8.362], [1.609, 0.13, 8.313], [1.732, 2.043, 10.535], [0.536, 1.276, 6.191], [8.693, 3.921, 7.297], [8.406, 7.182, 8.334], [6.588, 9.317, 16.169], [0.491, 7.145, 8.226], [8.946, 4.721, 10.396], [7.763, 1.909, 10.152], [2.058, 3.404, 5.683], [9.74, 7.282, 9.273], [9.852, 6.078, 10.37], [7.333, 9.309, 10.205], [4.563, 2.6, 8.571], [4.462, 8.277, 11.271], [1.695, 2.235, 16.313], [7.524, 5.228, 10.974], [5.439, 8.671, 8.066], [8.769, 9.449, 10.923], [3.94, 5.146, 5.544], [1.858, 6.798, 5.953], [2.729, 4.741, 10.176], [4.308, 0.776, 6.243], [6.004, 5.77, 11.059], [3.891, 8.724, 12.714], [6.03, 9.64, 9.216], [7.02, 7.79, 6.16], [7.219, 9.931, 13.667], [5.002, 0.444, 14.686], [7.302, 1.797, 8.629], [9.843, 8.752, 9.926], [4.41, 7.724, 5.798], [0.564, 7.515, 6.63], [8.686, 9.193, 13.718], [9.622, 7.086, 6.002], [4.414, 2.258, 5.494], [2.853, 3.221, 10.904], [9.266, 0.433, 11.485], [1.221, 1.483, 9.115], [6.127, 2.892, 8.669], [3.434, 6.524, 6.28], [5.821, 7.349, 11.462], [3.928, 3.719, 7.617], [5.436, 10.142, 5.885], [4.317, 1.161, 7.834], [8.194, 6.815, 6.754], [3.628, 3.622, 6.028], [8.135, 2.38, 7.345], [2.22, 3.78, 16.576], [0.884, 2.815, 6.612], [3.536, 6.479, 7.89], [10.115, 1.429, 9.326], [1.424, 10.497, 6.691], [8.848, 4.271, 8.858], [2.868, 0.084, 5.955], [5.616, 8.594, 6.449], [9.553, 3.385, 11.186], [0.703, 9.109, 6.372], [8.777, 8.062, 14.856], [2.911, 3.098, 12.504], [4.844, 9.595, 10.345], [10.112, 3.799, 6.524], [4.109, 2.573, 10.1], [3.63, 5.978, 9.482], [1.507, 2.741, 8.128], [5.2, 5.53, 9.67], [8.863, 8.548, 12.263], [6.534, 10.459, 15.005], [3.426, 7.314, 10.424], [2.977, 8.504, 19.136], [5.444, 8.949, 18.438], [10.091, 0.608, 21.977], [8.344, 9.992, 21.69], [8.725, 4.935, 18.386], [6.592, 9.67, 23.501], [8.342, 7.268, 21.498], [8.339, 2.019, 21.49], [8.502, 5.562, 16.361], [3.154, 6.063, 19.866], [7.218, 1.206, 15.817], [4.84, 8.522, 23.079], [0.318, 8.63, 18.278], [10.05, 6.317, 19.91], [1.34, 8.524, 23.082], [1.34, 4.746, 21.692], [0.536, 1.629, 15.244], [4.84, 9.993, 21.687], [8.34, 3.27, 23.076], [4.78, 3.45, 17.536], [8.341, 4.743, 21.69], [4.51, 6.344, 17.67], [8.236, 7.096, 19.244], [3.092, 1.977, 23.446], [3.095, 7.228, 23.455], [7.344, 6.998, 17.443], [6.591, 5.857, 21.981], [3.196, 0.74, 19.772], [3.135, 4.72, 18.017], [5.282, 4.928, 12.231], [4.838, 4.745, 21.691], [6.587, 7.229, 23.449], [6.59, 1.978, 23.444], [6.819, 6.024, 15.232], [10.354, 3.532, 19.751], [4.837, 7.27, 21.495], [1.238, 5.546, 18.318], [4.838, 2.019, 21.49], [10.087, 1.976, 23.449], [1.34, 9.994, 21.689], [3.09, 0.608, 21.975], [1.337, 7.272, 21.5], [2.101, 0.488, 13.425], [8.296, 3.16, 19.581], [8.342, 8.522, 23.081], [1.356, 7.253, 19.364], [3.089, 9.67, 23.502], [1.337, 2.021, 21.492], [4.839, 3.27, 23.076], [10.092, 9.668, 23.505], [10.088, 7.226, 23.458], [3.575, 10.056, 18.005], [10.09, 5.86, 21.984], [1.259, 1.982, 19.316], [1.339, 3.272, 23.078], [6.592, 0.606, 21.974], [3.089, 5.86, 21.983], [7.094, 10.439, 18.054], [8.318, 9.12, 19.047], [2.99, 3.279, 19.394], [6.398, 0.745, 19.806], [4.74, 7.336, 19.435], [5.592, 7.469, 16.325], [4.922, 2.278, 19.362], [6.59, 4.418, 23.504], [6.519, 6.391, 19.906], [4.39, 6.724, 14.869], [2.32, 1.052, 17.376], [8.109, 1.848, 18.135], [10.09, 4.417, 23.506], [10.237, 8.661, 16.127], [3.088, 4.418, 23.506], [9.234, 1.846, 16.353], [1.382, 9.291, 15.185], [6.394, 3.538, 19.798], [5.117, 0.933, 17.596], [0.758, 0.251, 14.346], [3.254, 9.603, 14.355], [2.992, 2.044, 15.13], [9.766, 10.265, 14.254], [4.849, 2.218, 15.94], [8.844, 3.71, 15.82], [2.669, 1.975, 13.517], [10.359, 0.54, 19.725], [9.831, 9.877, 18.703], [0.379, 2.42, 17.498], [9.304, 10.335, 17.093], [3.892, 9.009, 16.206], [10.083, 6.699, 16.484], [5.626, 3.35, 14.596], [5.354, 5.195, 14.134], [10.359, 4.919, 18.93]]}, "structure_after_r2SCAN": {"cell_angstrom": [10.5, 10.5, 29.0], "elements": "O Si O O O O Si O O O Si O O Si O O Si Si Si O O Si O O O Si Si O Si O O O Si O O Si Si O O Si O Si O Si O O O O Si Si O O Si O O Si O O Si O O O O O O O Si O O O Si O O O Hf O O O O O Hf O O Hf O O Hf O O O Hf O O O Hf O O O Hf O Hf O O O O O O O O O O O Hf O O Hf Hf Hf O O Hf O O Hf Hf Hf Hf Hf Hf Hf O O O Hf Hf Hf O O O O O O Hf O Sn O O O Be Sn O O Sn O Be O Be O O O O O Sn Be", "tags": "01001000101100110111010010110011010010011000100000010010000101110110111111221222111211221221211221211122211212222211212222212122211111112111121211111111111111111111", "positions_angstrom": [[7.891, 5.193, 6.633], [9.274, 1.84, 10.649], [6.822, 0.282, 8.362], [1.609, 0.13, 8.313], [1.742, 2.04, 10.529], [0.536, 1.276, 6.191], [8.693, 3.921, 7.297], [8.406, 7.182, 8.334], [6.49, 9.373, 16.088], [0.491, 7.145, 8.226], [8.936, 4.723, 10.393], [7.76, 1.906, 10.152], [2.058, 3.404, 5.683], [9.74, 7.282, 9.273], [9.842, 6.082, 10.375], [7.33, 9.305, 10.197], [4.563, 2.6, 8.571], [4.443, 8.279, 11.24], [1.589, 2.263, 16.224], [7.51, 5.228, 10.966], [5.439, 8.671, 8.066], [8.767, 9.448, 10.904], [3.94, 5.146, 5.544], [1.858, 6.798, 5.953], [2.733, 4.741, 10.161], [4.308, 0.776, 6.243], [5.995, 5.777, 11.021], [3.844, 8.722, 12.676], [6.03, 9.64, 9.216], [7.02, 7.79, 6.16], [7.151, 9.946, 13.593], [4.918, 0.478, 14.59], [7.302, 1.797, 8.629], [9.85, 8.754, 9.923], [4.41, 7.724, 5.798], [0.564, 7.515, 6.63], [8.591, 9.164, 13.676], [9.622, 7.086, 6.002], [4.414, 2.258, 5.494], [2.855, 3.227, 10.89], [9.269, 0.427, 11.48], [1.221, 1.483, 9.115], [6.127, 2.892, 8.669], [3.434, 6.524, 6.28], [5.803, 7.352, 11.449], [3.928, 3.719, 7.617], [5.436, 10.142, 5.885], [4.317, 1.161, 7.834], [8.194, 6.815, 6.754], [3.628, 3.622, 6.028], [8.135, 2.38, 7.345], [2.109, 3.814, 16.473], [0.884, 2.815, 6.612], [3.536, 6.479, 7.89], [10.114, 1.442, 9.328], [1.424, 10.497, 6.691], [8.848, 4.271, 8.858], [2.868, 0.084, 5.955], [5.616, 8.594, 6.449], [9.535, 3.387, 11.193], [0.703, 9.109, 6.372], [8.636, 8.05, 14.829], [2.883, 3.114, 12.494], [4.841, 9.604, 10.341], [10.112, 3.799, 6.524], [4.117, 2.58, 10.104], [3.629, 5.974, 9.46], [1.507, 2.741, 8.128], [5.206, 5.544, 9.629], [8.813, 8.524, 12.232], [6.451, 10.502, 14.911], [3.417, 7.309, 10.403], [2.864, 8.529, 19.014], [5.343, 8.99, 18.354], [9.976, 0.661, 21.869], [8.228, 10.044, 21.582], [8.625, 4.984, 18.272], [6.476, 9.722, 23.394], [8.227, 7.321, 21.39], [8.224, 2.071, 21.383], [8.43, 5.626, 16.235], [3.044, 6.103, 19.761], [7.129, 1.262, 15.701], [4.725, 8.575, 22.971], [0.192, 8.674, 18.189], [9.942, 6.345, 19.805], [1.225, 8.577, 22.975], [1.224, 4.798, 21.585], [0.432, 1.652, 15.148], [4.725, 10.045, 21.58], [8.225, 3.322, 22.969], [4.676, 3.484, 17.44], [8.226, 4.796, 21.583], [4.426, 6.373, 17.575], [8.136, 7.134, 19.133], [2.976, 2.03, 23.338], [2.98, 7.281, 23.347], [7.255, 7.038, 17.334], [6.475, 5.91, 21.874], [3.106, 0.777, 19.675], [3.028, 4.759, 17.904], [5.23, 4.924, 12.161], [4.723, 4.797, 21.584], [6.472, 7.282, 23.342], [6.474, 2.03, 23.337], [6.709, 6.052, 15.137], [10.247, 3.576, 19.647], [4.722, 7.322, 21.387], [1.134, 5.575, 18.222], [4.723, 2.071, 21.383], [9.972, 2.029, 23.342], [1.225, 10.046, 21.582], [2.975, 0.661, 21.868], [1.222, 7.324, 21.392], [2.017, 0.493, 13.361], [8.185, 3.22, 19.479], [8.227, 8.574, 22.973], [1.245, 7.281, 19.256], [2.974, 9.723, 23.395], [1.222, 2.073, 21.385], [4.724, 3.322, 22.969], [9.977, 9.721, 23.398], [9.973, 7.279, 23.351], [3.481, 10.092, 17.921], [9.975, 5.912, 21.877], [1.152, 2.029, 19.213], [1.224, 3.324, 22.971], [6.477, 0.659, 21.867], [2.974, 5.912, 21.876], [7.0, 10.482, 17.96], [8.208, 9.162, 18.951], [2.878, 3.32, 19.282], [6.291, 0.792, 19.708], [4.634, 7.374, 19.33], [5.504, 7.498, 16.235], [4.825, 2.329, 19.262], [6.474, 4.47, 23.396], [6.419, 6.445, 19.799], [4.272, 6.734, 14.801], [2.204, 1.086, 17.303], [7.994, 1.914, 18.035], [9.974, 4.469, 23.399], [10.144, 8.706, 16.057], [2.973, 4.47, 23.398], [9.129, 1.906, 16.26], [1.328, 9.323, 15.159], [6.288, 3.589, 19.705], [5.028, 0.977, 17.502], [0.682, 0.254, 14.297], [3.176, 9.615, 14.285], [2.9, 2.052, 15.071], [9.704, 10.198, 14.227], [4.761, 2.241, 15.85], [8.754, 3.761, 15.706], [2.59, 1.975, 13.466], [10.247, 0.585, 19.617], [9.718, 9.924, 18.608], [0.269, 2.463, 17.395], [9.186, 10.393, 17.01], [3.82, 9.046, 16.129], [10.025, 6.742, 16.414], [5.525, 3.385, 14.524], [5.247, 5.222, 14.05], [10.247, 4.96, 18.827]]}, "run_times": ["melt and quench of 2 cells with the learned potential PET-MAD, 64 runs (164 atoms): 2,167 to 7,486 s each on 4 vCPUs (AMD EPYC, Intel Xeon).", "r²SCAN relaxation, 128 runs (164 atoms): 135 to 988 s each on 16 vCPUs (AMD EPYC, Intel Xeon).", "HSE06 single point, 4 runs (164 atoms): 730 to 1,393 s each on 16 vCPUs (AMD EPYC, Intel Xeon)."]}